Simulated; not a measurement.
{"formula": "AlP", "space_group": "F-43m", "property": "Seebeck coefficient against doping and temperature", "of": {"carriers": "holes"}, "method": {"name": "Boltzmann equation at a constant relaxation time, on r²SCAN's bands with spin–orbit coupling", "program": "The DFT code and BoltzTraP2 26.3.1", "known_error": "In our only tests with gaps over 1 eV in r²SCAN, on three oxides and TiCoSb, whose gaps reach 2.2 eV, it fell short of all 14 measured coefficients, typically by a third."}, "notes": ["BoltzTraP2 interpolated the bands from 257 k-points that symmetry leaves distinct, and misses further points near the edges by about 1 meV.", "Each mass is that of one parabolic band with as many holes and the same conductivity or Seebeck coefficient.", "While one sign of carrier conducts, the coefficient depends on how the relaxation time changes with energy, and not on its length. The second set of values has scattering in proportion to the density of states, which in doped crystals missed measurements by more, nearly always falling short, and sometimes had the wrong sign.", "Doping only moves the Fermi level in the static crystal's bands, which is crude at 10²¹ per cm³. Phonon drag and polarons are left out, and whether the crystal can be so doped or so heated isn't calculated.", "The remaining notes are on the crystal's structure and ground state.", "The gap in r²SCAN is typically 20 to 30% too narrow, by our tests."], "caution": "Some of these results are doubtful; see the notes after them.", "values": {"net_doping_per_cm3": [1e+18, 1e+19, 1e+20, 1e+21], "seebeck_coefficient_microvolt_per_K": {"300 K": [594, 397, 210, 66], "600 K": [688, 490, 295, 119], "900 K": [740, 542, 345, 160]}, "seebeck_coefficient_with_scattering_by_density_of_states_microvolt_per_K": {"300 K": [516, 322, 155, 46], "600 K": [631, 434, 244, 87], "900 K": [688, 490, 295, 120]}, "conductivity_over_relaxation_time_1e18_per_ohm_m_s": {"300 K": [0.041, 0.41, 4.1, 42], "600 K": [0.041, 0.41, 4.1, 41], "900 K": [0.041, 0.41, 4.1, 41]}, "undoped_seebeck_coefficient_microvolt_per_K": {"900 K": -328}, "undoped_seebeck_coefficient_with_scattering_by_density_of_states_microvolt_per_K": {"900 K": -891}, "undoped_conductivity_over_relaxation_time_1e18_per_ohm_m_s": {"900 K": 9.9e-05}, "undoped_carriers_of_each_sign_per_cm3": {"900 K": 870000000000000.0}, "fermi_level_below_the_valence_band_top_eV": {"300 K": [-0.1, -0.04, 0.03, 0.17], "600 K": [-0.27, -0.15, -0.03, 0.16], "900 K": [-0.46, -0.28, -0.1, 0.13]}, "conductivity_mass_in_electron_masses": {"300 K": [0.69, 0.69, 0.69, 0.67], "600 K": [0.68, 0.68, 0.68, 0.68], "900 K": [0.69, 0.69, 0.69, 0.7]}, "seebeck_mass_in_electron_masses": {"300 K": [2.2, 2.2, 2.3, 2.3], "600 K": [2.3, 2.3, 2.3, 2.2], "900 K": [2.2, 2.2, 2.2, 2.2]}, "highest_power_factor_over_relaxation_time_1e10_W_per_m_K2_s": {"300 K": 22, "600 K": 59, "900 K": 100}, "doping_at_that_power_factor_per_cm3": {"300 K": 3e+20, "600 K": 7e+20, "900 K": 1e+21}, "seebeck_coefficient_at_that_power_factor_microvolt_per_K": {"300 K": 124, "600 K": 140, "900 K": 160}, "gap_of_these_bands_eV": 1.91}, "structure": {"cell": {"a": 5.479}, "sites": [["Al", "4a", 0, 0, 0], ["P", "4c", 0.25, 0.25, 0.25]], "relaxed_in": "r²SCAN", "starting_structure": "a measured one from the Crystallography Open Database"}, "ground_state": {"method": "r²SCAN", "program": "dft", "energy_above_hull_meV_per_atom": 0, "magnetic_order": "none"}, "notes_on_the_results": {"notes": ["The bands have a gap of 1.91 eV, against a gap of 1.93 eV without spin–orbit coupling.", "Within 0.3 eV of their top, the valence bands have maxima at Γ (one valley, shared by 2 bands) and at Γ (one valley, 0.06 eV lower).", "The undoped values hang on the gap, and the coefficient above all on the assumption that electrons and holes have the same relaxation time. At 900 K they hold only for a perfect crystal, since a real one's defects can outnumber so few carriers. At 900 K the coefficient can be tens of μV/K off, since the sums count no state over 18 kT from the Fermi level. At 300 and 600 K the gap is too wide for the sums to give them.", "The highest power factor is sought among the dopings of 10¹⁷ to 10²¹ per cm³ that give the coefficient the carriers' own sign, and leave the Fermi level within 0.5 eV of the gap. At 900 K it is still rising at one of those limits."]}, "run_times": {"this_property": ["r²SCAN+SOC single point with band energies, 4 runs (2 atoms, 6×6×6 k-mesh): from 4 s (bands at 6 k-points) to 7 s (bands at 124 k-points) on 4 vCPUs, summing to 22 s.", "BoltzTraP2, band interpolation and Boltzmann transport (2 atoms, 10 bands, 257 irreducible k-points): 35 s on 4 vCPUs (AMD EPYC).", "BoltzTraP2, band interpolation and search for valleys (2 atoms, 10 bands, 257 irreducible k-points): 42 s on 4 vCPUs (AMD EPYC).", "Together these used 6.6 vCPU-minutes."]}}